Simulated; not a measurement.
{"formula": "Ca12Ag6Ga", "space_group": "Im-3", "property": "relaxed structure and formation energy", "method": {"name": "r²SCAN", "program": "dft", "known_error": "On alloys and other crystals with few anions or none in our tests, it missed measured formation enthalpies by 0.05 eV per atom and volumes by 1.5% on average. Its competing phases and elements may have used any of our builds. Put on one zero, their energies agreed within 0.13 meV per atom in nine of ten, but about one magnetic run in fifty ended in another state."}, "notes": ["A learned potential took the relaxation's first steps, and DFT finished it. No distortion of lower symmetry was looked for, except any that an order of spins or orbitals brings, so the crystal may be unstable against one.", "The hull is built from a list of measured and predicted phases of these elements, in the same method. Most of those were relaxed by a learned potential and then loosely by DFT, which in a few left the potential's cell as it was.", "In our tests the cohesive energies of 22 transition metals missed by 0.4 eV per atom on average, and a compound carries its elements' errors in proportion.", "The states at the Fermi level are averaged over about 0.1 eV.", "The formation energy is relative to fcc Ca, fcc Ag and α-Ga.", "Our list of phases has no other structure of this formula, so none was compared."], "structure": {"cell": {"a": 10.468}, "sites": [["Ca", "24g", 0, 0.181, 0.2896], ["Ag", "12e", 0.1306, 0, 0.5], ["Ga", "2a", 0, 0, 0]], "relaxed_in": "r²SCAN", "before_relaxation": {"source": "a calculated one from the Alexandria database", "space_group": "Im-3", "cell": {"a": 10.494}, "sites": [["Ca", "24g", 0, 0.1809, 0.2876], ["Ag", "12e", 0.1321, 0, 0.5], ["Ga", "2a", 0, 0, 0]]}}, "values": {"formation_energy_eV_per_atom": -0.215, "energy_above_hull_meV_per_atom": 66, "cohesive_energy_eV_per_atom": 2.59, "band_gap_eV": 0.0, "states_at_fermi_level_per_eV_per_atom": 0.78, "unenhanced_sommerfeld_coefficient_mJ_per_K2_per_mol_of_atoms": 1.83, "density_g_per_cm3": 3.47, "volume_Å3_per_atom": 30.19, "magnetic_order": "none", "dimensions_of_bonding": 3, "is_polar": false, "nearest_neighbours_Å": {"Ag–Ag": 2.73, "Ca–Ag": 2.96, "Ca–Ga": 3.58}, "neighbours": {"Ca": "4 Ag (1 at 2.96, 2 at 3.21 and 1 at 3.73 Å), 1 Ga at 3.58 Å and 5 Ca (4 at 3.75 and 1 at 3.79 Å)", "Ag": "1 Ag at 2.73 Å and 8 Ca (2 at 2.96, 4 at 3.21 and 2 at 3.73 Å)", "Ga": "12 Ca at 3.58 Å [icosahedron]"}, "lowest_mixture_of_other_formulas": [{"formula": "Ca5Ag3", "space_group": "I4/mcm", "share_of_atoms": 0.727, "formation_energy_eV_per_atom": -0.257, "structure_is_from": "the Materials Project"}, {"formula": "Ca28Ga11", "space_group": "Imm2", "share_of_atoms": 0.187, "formation_energy_eV_per_atom": -0.362, "structure_is_from": "the Materials Project"}, {"formula": "CaAg", "space_group": "Cmcm", "share_of_atoms": 0.086, "formation_energy_eV_per_atom": -0.306, "structure_is_from": "the Materials Project"}], "energy_above_that_mixture_meV_per_atom": 66}, "notes_on_the_results": {"notes": ["No lower state came from starting with parallel spins. The first, coarse run had moments, which died in the relaxation."]}, "run_times": {"relaxation_and_ground_state": ["The learned potential PET-MAD, first guess at the structure, which DFT may not use (19 atoms): 11 s on 4 vCPUs (AMD EPYC).", "r²SCAN single point, 4 runs (19 atoms): from 24 s (4×4×4 k-mesh, light settings) to 67 s (4×4×4 k-mesh, spin-polarised, light settings) on 4 vCPUs (Intel Xeon), summing to 3.0 min.", "r²SCAN relaxation, 3 runs (19 atoms): from 11 s (6×6×6 k-mesh, 2 steps) to 41 s (4×4×4 k-mesh, spin-polarised, 4 steps) on 16 vCPUs (Intel Xeon), summing to 90 s.", "r²SCAN single point with band energies (19 atoms, 5×5×5 k-mesh, bands at 35 k-points): 20 s on 16 vCPUs (Intel Xeon).", "Together these used 42 vCPU-minutes."]}}